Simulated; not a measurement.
{"formula": "ZrNb2C3", "space_group": "Immm", "property": "surface energy and work function", "of": {"face": "(0 0 1)", "termination": "half a plane of ZrC, with NbC at 1.62 Å beneath it as cut"}, "method": {"name": "r²SCAN on a slab", "program": "dft", "known_error": "In our r²SCAN tests, work functions were 0.2 eV too low on average and up to 0.7 (37 faces of 16 crystals), and five elements' mean surface energies within 21% of measurement; compounds' are untested."}, "notes": ["The surface stress is rough: in our test on one face of a metal, it went from 0.8 to 1.9 N/m with the mesh and the thickness.", "The cut leaves half of one plane on each side, and a face that ends in a whole plane can have very different values.", "The slab is bare and stoichiometric. A learned potential (PET-OMat) chose its cut and starting positions, from which r²SCAN relaxed it. A reconstruction may have been missed, and no other thickness was tried."], "structure": {"cell": {"a": 3.217, "b": 4.556, "c": 9.652}, "sites": [["Zr", "2a", 0, 0, 0], ["Nb", "4i", 0, 0, 0.3347], ["C", "2d", 0.5, 0, 0.5], ["C", "4j", 0.5, 0, 0.1712]], "relaxed_in": "r²SCAN", "starting_structure": "a calculated one from the Alexandria database", "slab": {"atoms": 36, "thickness_A": 14.5, "surface_cell": {"a": 4.56, "b": 6.43, "gamma": 90.0}}}, "values": {"surface_energy_J_per_m2": 2.36, "work_function_eV": 2.66, "tensile_surface_stress_averaged_over_directions_N_per_m": 2.2, "outer_atoms_move_out_from_slab_middle_A": {"C": -0.21, "Zr": -0.17}}, "ground_state": {"method": "r²SCAN", "program": "dft", "energy_above_hull_meV_per_atom": 16, "magnetic_order": "none"}, "notes_on_the_results": {"notes": ["The cut breaks 34.1 Zr–Nb (3.21 to 3.23 Å), 13.6 Nb–C (2.27 Å), 13.6 Zr–C (2.31 Å), 6.8 Nb–Nb (3.19 Å) and 6.8 Zr–Zr (3.22 Å) bonds per nm², for the two new faces together."]}, "run_times": {"this_property": ["The learned potential PET-OMat, first guess at the structure, which DFT may not use (6 atoms): 11 s on 4 vCPUs (AMD EPYC).", "The learned potential PET-OMat, screening and relaxations of candidate slabs, 3 runs (at most 112 atoms): from 26 s (1 face) to 1.7 min (14 faces) on 16 vCPUs (AMD EPYC), summing to 2.7 min.", "r²SCAN relaxation in a fixed cell (30 atoms, 64 k-points, cell with vacuum, 6 steps): 19 s on 16 vCPUs (AMD EPYC).", "r²SCAN single point (30 atoms, 144 k-points, cell with vacuum): 18 s on 16 vCPUs (AMD EPYC).", "r²SCAN single point (6 atoms, 4,176 k-points): 28 s on 4 vCPUs (Intel Xeon 6975P-C).", "r²SCAN relaxation in a fixed cell, 2 runs (cell with vacuum): 32 s (30 atoms, 64 k-points, 7 steps) and 43 s (36 atoms, 48 k-points, 6 steps) on 16 vCPUs (AMD EPYC).", "r²SCAN single point, 4 runs: from 9 s (6 atoms, 3,168 k-points) to 43 s (36 atoms, 108 k-points, cell with vacuum) on 16 vCPUs (AMD EPYC), summing to 1.9 min.", "Together these used 1.8 vCPU-hours.", "These runs were for 3 cuts of its faces together."]}}